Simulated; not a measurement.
{"material": "amorphous Al₁O₀.₆N₀.₆ on monolayer MoTe₂", "family": "amorphous insulators on monolayer channels", "design": {"channel": "MoTe2", "host": "Al", "guest": "Al", "share": 0.5, "nitrogen": 0.5}, "what": "one periodic stack of amorphous Al₁O₀.₆N₀.₆ and monolayer MoTe₂, with two interfaces", "formula": "Al84Mo12H8N52O52Te24", "method": "A stack is periodic, with one perfect trigonal prismatic sheet of 12 formula units between the two faces of a film of the insulator. The film was melted and quenched alone by the learned potential PET-MAD, with every mass set to 25 u, and four hydrogens on each face, which extra anions balance (two H₂O in an oxide). Restraints kept it within 21 Å, the anions apart, and each hydrogen on an anion near its face. That potential, with D3's dispersion, laid the sheet on the film and set the stack's height. Then r²SCAN+rVV10 relaxed its atoms for up to about eight steps at Γ, and r²SCAN at one other k-point lined up the sheet and the film's middle by the potentials at their atoms. The insulator's edges are medians over 6 cells of the glass alone, which PET-MAD quenched and r²SCAN relaxed. They are from PBE0 with 1/ε∞ of exact exchange, in one snapshot of PET-MAD's zero-point and 300 K vibrations. The sheet is cut from the 2H crystal, as r²SCAN+rVV10 relaxes that. Its edges are the free sheet's in HSE06, each moved as spin–orbit coupling moves r²SCAN's. The code is our DFT code, but for the crystal, the spin–orbit shifts and the glass's ε∞, which are VASP's.", "check_against_measurements": {"summary": "This method failed its check, against 20 barriers for holes by photoemission on MoS₂ and WS₂ of one or more layers. A change of insulator was 1.31 eV off (root mean square), where 0.5 was allowed and predicting no change gives 1.28. The values were 1.0 eV off, and the worst, one each of TiO₂ and ZnO, 2.5 eV. Three changes of channel on silica were 0.95 eV off, against 0.57. Six conduction edges by internal photoemission were from 0.4 eV too low to 1.4 eV too high. These figures are from before hydrogen was tethered to the anions in the melt. The channel's gap, which the barrier for electrons subtracts, is unchecked, as are the density, the permittivity and the bonds.", "properties": {}}, "caveats": ["The barriers rest on the dipoles of the film's faces, which the potential and the assumed amount of hydrogen set, and the standard errors leave that out. The potential feels no long-range field, and nothing keeps a film unpolarised. So a stack's barriers are for the film's middle, between faces whose own can differ by 2 eV. An insulator that is grown on a sheet may meet it quite differently, and its screening of the sheet's gap isn't included.", "A stack has a gap if r²SCAN gives it over 0.3 eV at its one k-point. The others are averaged in, and the mean is unsound if they are the majority.", "By our own rule, a cell is partly crystallised if its cations' strongest Bragg peak is over half a perfect crystal's. Glassy ones have 0.15 to 0.4 of it, and some lie between.", "The hybrid's gaps of these glasses can miss those of real films by about 2 eV either way. Silica's is 9.9 eV against a measured 8.9 (Afanas'ev and Stesmans, 2000).", "The quick quench leaves defects in some films, such as molecules of water, or silicon with under four anions."], "this_stack": {"electron_barrier_ev": 1.138, "hole_barrier_ev": 2.187, "r2scan_gap_at_one_k_point_ev": 1.511}, "mean_of_all_stacks": {"electron_barrier_ev": 1.166, "hole_barrier_ev": 2.157, "percent_with_a_gap": 100.0}, "partly_crystallised": false, "strongest_bragg_peak_of_the_cations": 0.126, "closest_pair_across_without_hydrogen": {"atoms": "Te–N", "angstrom": 3.06}, "hydrogens_on_no_anion": 0, "oxygens_with_two_or_more_hydrogens": 0, "quench_ps": 13.8, "structure_from_learned_potential": {"lattice_angstrom": [[12.271, 0.0, 0.0], [-6.135, 10.627, 0.0], [0.0, 0.0, 26.357]], "sites_fractional": [["Mo", 0.1531, 0.6382, 0.0688], ["Te", 0.8206, 0.3048, 0.9988], ["Te", 0.819, 0.3043, 0.1357], ["Mo", 0.3188, 0.9706, 0.0672], ["Te", 0.9869, 0.6377, 0.9999], ["Te", 0.985, 0.6373, 0.1358], ["Mo", 0.1524, 0.1366, 0.0671], ["Te", 0.8198, 0.8038, 0.9999], ["Te", 0.8194, 0.8028, 0.1359], ["Mo", 0.3195, 0.4721, 0.067], ["Te", 0.9836, 0.1345, 0.0002], ["Te", 0.9867, 0.1371, 0.136], ["Mo", 0.4857, 0.8042, 0.0685], ["Te", 0.152, 0.472, 0.0004], ["Te", 0.1533, 0.4708, 0.1359], ["Mo", 0.4847, 0.303, 0.0665], ["Te", 0.1526, 0.9707, 0.9985], ["Te", 0.1545, 0.9722, 0.1361], ["Mo", 0.6521, 0.6366, 0.0675], ["Te", 0.318, 0.3037, 0.9984], ["Te", 0.3175, 0.305, 0.134], ["Mo", 0.8192, 0.9697, 0.0687], ["Te", 0.4862, 0.6381, 0.9991], ["Te", 0.4857, 0.6367, 0.1358], ["Mo", 0.654, 0.1381, 0.067], ["Te", 0.3181, 0.8026, 0.0001], ["Te", 0.3195, 0.8058, 0.1367], ["Mo", 0.8187, 0.4703, 0.0674], ["Te", 0.4856, 0.1362, 0.9984], ["Te", 0.4868, 0.1354, 0.134], ["Mo", 0.9879, 0.8054, 0.0678], ["Te", 0.6523, 0.4702, 0.999], ["Te", 0.6506, 0.4689, 0.1353], ["Mo", 0.9857, 0.3036, 0.0679], ["Te", 0.6538, 0.9703, 0.0005], ["Te", 0.6529, 0.9718, 0.1361], ["O", 0.7374, 0.4807, 0.6418], ["Al", 0.0156, 0.6207, 0.4439], ["Al", 0.4277, 0.4219, 0.6095], ["Al", 0.1563, 0.3718, 0.5792], ["N", 0.4076, 0.5923, 0.3885], ["Al", 0.2966, 0.8204, 0.7217], ["Al", 0.0545, 0.3654, 0.4763], ["N", 0.9639, 0.7552, 0.4259], ["O", 0.3212, 0.421, 0.863], ["N", 0.9756, 0.109, 0.7993], ["O", 0.5541, 0.9704, 0.5125], ["O", 0.1813, 0.1663, 0.8788], ["N", 0.5705, 0.7901, 0.5614], ["Al", 0.3228, 0.6259, 0.3379], ["O", 0.2027, 0.081, 0.5992], ["N", 0.9179, 0.6452, 0.8095], ["Al", 0.9538, 0.712, 0.3549], ["O", 0.3508, 0.9729, 0.2548], ["Al", 0.3356, 0.0993, 0.2706], ["N", 0.8665, 0.9144, 0.4133], ["Al", 0.2454, 0.1495, 0.6565], ["Al", 0.6556, 0.4286, 0.5767], ["N", 0.5859, 0.5368, 0.5752], ["N", 0.0426, 0.9899, 0.5087], ["Al", 0.676, 0.5679, 0.6757], ["O", 0.4701, 0.5057, 0.4764], ["O", 0.8903, 0.9148, 0.5851], ["N", 0.1478, 0.0602, 0.714], ["Al", 0.1915, 0.4508, 0.8727], ["Al", 0.8007, 0.4125, 0.3768], ["O", 0.3313, 0.2275, 0.5067], ["N", 0.0464, 0.9118, 0.8388], ["O", 0.5419, 0.0911, 0.856], ["Al", 0.8041, 0.9709, 0.786], ["Al", 0.5857, 0.6744, 0.6007], ["O", 0.2987, 0.315, 0.6554], ["O", 0.5883, 0.1785, 0.6622], ["Al", 0.5174, 0.3042, 0.3583], ["Al", 0.758, 0.1364, 0.5126], ["Al", 0.8672, 0.4585, 0.6642], ["N", 0.7793, 0.8097, 0.8054], ["O", 0.6366, 0.2243, 0.7771], ["O", 0.1228, 0.4636, 0.5381], ["O", 0.3091, 0.4022, 0.5645], ["N", 0.8511, 0.9502, 0.718], ["Al", 0.9906, 0.2694, 0.6505], ["O", 0.8206, 0.5478, 0.3445], ["Al", 0.0636, 0.4857, 0.3692], ["O", 0.1579, 0.4458, 0.6404], ["O", 0.6388, 0.4161, 0.8077], ["Al", 0.0248, 0.9439, 0.4385], ["N", 0.3302, 0.7701, 0.3232], ["N", 0.7124, 0.0753, 0.3988], ["O", 0.0593, 0.6362, 0.3711], ["O", 0.2427, 0.6092, 0.8807], ["Al", 0.6264, 0.0099, 0.8584], ["Al", 0.4226, 0.9065, 0.2858], ["Al", 0.273, 0.8718, 0.5923], ["N", 0.6796, 0.9883, 0.6423], ["N", 0.4469, 0.9776, 0.5949], ["N", 0.6154, 0.8233, 0.4554], ["Al", 0.7061, 0.8409, 0.5178], ["Al", 0.33, 0.2762, 0.8584], ["N", 0.2725, 0.8766, 0.8667], ["O", 0.9937, 0.218, 0.4203], ["N", 0.8547, 0.4707, 0.733], ["Al", 0.3282, 0.7573, 0.8534], ["Al", 0.3354, 0.444, 0.7935], ["N", 0.3505, 0.2987, 0.783], ["Al", 0.4471, 0.0263, 0.5255], ["N", 0.1439, 0.7997, 0.7526], ["Al", 0.2272, 0.1206, 0.3508], ["Al", 0.9266, 0.8327, 0.5341], ["N", 0.6548, 0.6292, 0.4029], ["Al", 0.1631, 0.605, 0.649], ["O", 0.8565, 0.479, 0.4379], ["N", 0.3417, 0.7382, 0.784], ["Al", 0.2195, 0.3789, 0.6896], ["N", 0.5691, 0.7608, 0.7242], ["Al", 0.4534, 0.3866, 0.2696], ["Al", 0.1931, 0.6296, 0.5259], ["N", 0.3174, 0.5072, 0.7309], ["Al", 0.4342, 0.0219, 0.6635], ["O", 0.5006, 0.3167, 0.6074], ["O", 0.1668, 0.4301, 0.8026], ["N", 0.2115, 0.3667, 0.4604], ["Al", 0.8251, 0.8908, 0.3458], ["N", 0.2722, 0.9576, 0.5217], ["Al", 0.6198, 0.5567, 0.5072], ["Al", 0.0224, 0.2813, 0.7803], ["N", 0.2513, 0.8967, 0.6609], ["Al", 0.705, 0.8773, 0.6782], ["N", 0.1008, 0.5086, 0.4367], ["O", 0.5492, 0.4153, 0.7029], ["N", 0.4659, 0.9578, 0.7237], ["O", 0.0918, 0.8136, 0.3183], ["N", 0.7675, 0.7291, 0.5047], ["N", 0.1752, 0.484, 0.3262], ["O", 0.8345, 0.7546, 0.3263], ["Al", 0.8047, 0.3101, 0.7587], ["Al", 0.7596, 0.3921, 0.49], ["Al", 0.6145, 0.1488, 0.4234], ["Al", 0.2979, 0.1451, 0.753], ["O", 0.9136, 0.2823, 0.5136], ["Al", 0.7228, 0.1557, 0.6487], ["Al", 0.0134, 0.6265, 0.7579], ["N", 0.3297, 0.6803, 0.4869], ["N", 0.4336, 0.2489, 0.2394], ["O", 0.388, 0.1669, 0.336], ["N", 0.4429, 0.2258, 0.8724], ["O", 0.6541, 0.8331, 0.3464], ["O", 0.7139, 0.232, 0.4739], ["Al", 0.7024, 0.5926, 0.3412], ["N", 0.7276, 0.6289, 0.7389], ["O", 0.452, 0.572, 0.6397], ["Al", 0.4748, 0.2679, 0.4727], ["Al", 0.8784, 0.1866, 0.3738], ["Al", 0.0132, 0.0868, 0.7284], ["O", 0.3366, 0.4231, 0.2666], ["O", 0.7628, 0.1759, 0.7176], ["O", 0.1783, 0.0432, 0.2931], ["Al", 0.2897, 0.9962, 0.4481], ["O", 0.216, 0.7027, 0.5873], ["O", 0.7178, 0.1698, 0.5727], ["Al", 0.506, 0.8471, 0.7599], ["O", 0.6433, 0.2819, 0.3798], ["Al", 0.8042, 0.7412, 0.4358], ["Al", 0.9623, 0.6047, 0.5689], ["Al", 0.3819, 0.0565, 0.8594], ["N", 0.0492, 0.3164, 0.8978], ["O", 0.0547, 0.6444, 0.5112], ["Al", 0.8974, 0.2359, 0.8677], ["O", 0.7691, 0.1005, 0.8891], ["Al", 0.2771, 0.5489, 0.4426], ["N", 0.6173, 0.4002, 0.501], ["N", 0.176, 0.0776, 0.4165], ["N", 0.0285, 0.2106, 0.5915], ["O", 0.3165, 0.7034, 0.6789], ["Al", 0.8997, 0.7743, 0.8306], ["Al", 0.5763, 0.9391, 0.5877], ["Al", 0.6181, 0.0818, 0.7501], ["Al", 0.4884, 0.4946, 0.4069], ["Al", 0.2102, 0.0668, 0.535], ["Al", 0.8479, 0.799, 0.7323], ["Al", 0.9552, 0.0643, 0.5518], ["O", 0.5804, 0.9953, 0.2921], ["N", 0.9009, 0.3057, 0.808], ["Al", 0.0613, 0.0622, 0.8428], ["N", 0.652, 0.9753, 0.7927], ["N", 0.5552, 0.4508, 0.3239], ["N", 0.8753, 0.319, 0.6404], ["Al", 0.1691, 0.8854, 0.8133], ["O", 0.1072, 0.5689, 0.7251], ["Al", 0.2043, 0.7864, 0.353], ["N", 0.8233, 0.4481, 0.5542], ["Al", 0.5307, 0.2823, 0.6683], ["N", 0.4646, 0.1136, 0.4581], ["Al", 0.4876, 0.7979, 0.4993], ["Al", 0.7787, 0.5334, 0.7761], ["O", 0.9443, 0.738, 0.5809], ["O", 0.507, 0.5461, 0.7945], ["Al", 0.145, 0.2254, 0.4185], ["Al", 0.6308, 0.6877, 0.7718], ["Al", 0.3306, 0.3735, 0.502], ["Al", 0.1266, 0.8944, 0.7002], ["O", 0.0063, 0.5785, 0.6324], ["Al", 0.2307, 0.5755, 0.7615], ["Al", 0.7628, 0.9747, 0.4402], ["Al", 0.5188, 0.4168, 0.7695], ["O", 0.9614, 0.8085, 0.6852], ["O", 0.3033, 0.0412, 0.7977], ["Al", 0.8605, 0.3233, 0.5713], ["O", 0.4544, 0.3345, 0.414], ["Al", 0.5791, 0.2564, 0.8342], ["N", 0.4999, 0.8447, 0.8828], ["O", 0.2013, 0.2555, 0.3525], ["O", 0.3834, 0.1586, 0.692], ["N", 0.7172, 0.731, 0.6477], ["N", 0.9008, 0.3476, 0.3527], ["Al", 0.6758, 0.9876, 0.3359], ["Al", 0.5743, 0.7292, 0.3988], ["N", 0.0588, 0.2556, 0.7118], ["Al", 0.2255, 0.3777, 0.3121], ["N", 0.8539, 0.057, 0.3238], ["Al", 0.8811, 0.8006, 0.6281], ["N", 0.8104, 0.0187, 0.5087], ["O", 0.2542, 0.8813, 0.4049], ["Al", 0.4222, 0.6421, 0.692], ["H", 0.1177, 0.9007, 0.3039], ["H", 0.4419, 0.2508, 0.2013], ["H", 0.887, 0.084, 0.2878], ["H", 0.895, 0.3455, 0.3139], ["H", 0.2205, 0.8483, 0.8992], ["H", 0.4846, 0.8478, 0.9208], ["H", 0.0746, 0.2572, 0.914], ["H", 0.5338, 0.7838, 0.8811]]}, "structure_after_r2scan": {"lattice_angstrom": [[12.271, 0.0, 0.0], [-6.135, 10.627, 0.0], [0.0, 0.0, 26.357]], "sites_fractional": [["Mo", 0.1702, 0.626, 0.0724], ["Te", 0.8391, 0.2948, 0.0027], ["Te", 0.8391, 0.2937, 0.1386], ["Mo", 0.3382, 0.961, 0.0715], ["Te", 0.0059, 0.6272, 0.0028], ["Te", 0.0039, 0.6268, 0.1402], ["Mo", 0.171, 0.126, 0.0699], ["Te", 0.8394, 0.7931, 0.0029], ["Te", 0.8387, 0.7925, 0.1392], ["Mo", 0.3393, 0.4632, 0.0702], ["Te", 0.0033, 0.1246, 0.0029], ["Te", 0.0061, 0.1272, 0.139], ["Mo", 0.5067, 0.7936, 0.0721], ["Te", 0.1729, 0.4633, 0.0034], ["Te", 0.1724, 0.4593, 0.1398], ["Mo", 0.5049, 0.2929, 0.0697], ["Te", 0.1725, 0.9599, 0.0022], ["Te", 0.1724, 0.962, 0.1397], ["Mo", 0.6715, 0.6263, 0.0707], ["Te", 0.338, 0.2947, 0.0016], ["Te", 0.3375, 0.2947, 0.1367], ["Mo", 0.838, 0.9592, 0.0714], ["Te", 0.5065, 0.6291, 0.0022], ["Te", 0.5056, 0.6258, 0.1397], ["Mo", 0.6728, 0.1258, 0.0704], ["Te", 0.3373, 0.7926, 0.0051], ["Te", 0.3389, 0.7943, 0.1402], ["Mo", 0.8383, 0.4614, 0.0711], ["Te", 0.505, 0.1249, 0.0018], ["Te", 0.5074, 0.1271, 0.1377], ["Mo", 0.0068, 0.7939, 0.0713], ["Te", 0.672, 0.4603, 0.0019], ["Te", 0.6694, 0.4587, 0.1388], ["Mo", 0.0065, 0.2942, 0.0706], ["Te", 0.672, 0.9584, 0.0032], ["Te", 0.6731, 0.9611, 0.14], ["O", 0.7328, 0.482, 0.6411], ["Al", 0.0126, 0.6224, 0.4424], ["Al", 0.4234, 0.4231, 0.6094], ["Al", 0.1523, 0.3746, 0.5787], ["N", 0.4043, 0.5939, 0.3881], ["Al", 0.2925, 0.8218, 0.7219], ["Al", 0.05, 0.3675, 0.4751], ["N", 0.9603, 0.7572, 0.4243], ["O", 0.3167, 0.4231, 0.8632], ["N", 0.9722, 0.1101, 0.7988], ["O", 0.5531, 0.9749, 0.5108], ["O", 0.1785, 0.1685, 0.8788], ["N", 0.5666, 0.7919, 0.5597], ["Al", 0.321, 0.6265, 0.3365], ["O", 0.2016, 0.0857, 0.598], ["N", 0.913, 0.648, 0.8089], ["Al", 0.951, 0.7146, 0.3534], ["O", 0.3423, 0.9707, 0.2564], ["Al", 0.3302, 0.0996, 0.2702], ["N", 0.8628, 0.9156, 0.4118], ["Al", 0.2422, 0.1514, 0.6559], ["Al", 0.6515, 0.4288, 0.5764], ["N", 0.582, 0.5377, 0.5754], ["N", 0.0381, 0.9916, 0.5077], ["Al", 0.6713, 0.5696, 0.6747], ["O", 0.4673, 0.5074, 0.477], ["O", 0.8888, 0.9176, 0.5849], ["N", 0.1441, 0.0626, 0.7133], ["Al", 0.1868, 0.4526, 0.8732], ["Al", 0.7976, 0.4154, 0.3756], ["O", 0.328, 0.2296, 0.5049], ["N", 0.0413, 0.9137, 0.8396], ["O", 0.5352, 0.0913, 0.8538], ["Al", 0.8003, 0.9723, 0.786], ["Al", 0.581, 0.676, 0.5999], ["O", 0.2947, 0.3169, 0.6555], ["O", 0.5833, 0.1792, 0.6605], ["Al", 0.5145, 0.308, 0.3553], ["Al", 0.7521, 0.1369, 0.5115], ["Al", 0.8623, 0.4601, 0.6637], ["N", 0.7753, 0.811, 0.8049], ["O", 0.6323, 0.2275, 0.7762], ["O", 0.1192, 0.4666, 0.5374], ["O", 0.3045, 0.4031, 0.5644], ["N", 0.8474, 0.9509, 0.718], ["Al", 0.9869, 0.2715, 0.6503], ["O", 0.8189, 0.5515, 0.3438], ["Al", 0.0618, 0.4884, 0.3672], ["O", 0.1522, 0.4465, 0.6402], ["O", 0.6343, 0.4184, 0.8075], ["Al", 0.0206, 0.9445, 0.4375], ["N", 0.3283, 0.7706, 0.3223], ["N", 0.7086, 0.0773, 0.3968], ["O", 0.0583, 0.6397, 0.3695], ["O", 0.2381, 0.6115, 0.8791], ["Al", 0.6211, 0.0122, 0.8582], ["Al", 0.4195, 0.9065, 0.2842], ["Al", 0.269, 0.8741, 0.5917], ["N", 0.6773, 0.9898, 0.641], ["N", 0.443, 0.9787, 0.5932], ["N", 0.6119, 0.8254, 0.4538], ["Al", 0.7019, 0.8427, 0.5161], ["Al", 0.3271, 0.2793, 0.8594], ["N", 0.2682, 0.8792, 0.8668], ["O", 0.9893, 0.22, 0.419], ["N", 0.8514, 0.4736, 0.7327], ["Al", 0.3241, 0.7603, 0.8533], ["Al", 0.3303, 0.4456, 0.794], ["N", 0.3461, 0.3008, 0.7833], ["Al", 0.4432, 0.0278, 0.5239], ["N", 0.1399, 0.8027, 0.7526], ["Al", 0.2225, 0.122, 0.3502], ["Al", 0.9226, 0.8349, 0.5339], ["N", 0.6506, 0.6309, 0.4002], ["Al", 0.1587, 0.6073, 0.6492], ["O", 0.8531, 0.4806, 0.4369], ["N", 0.3376, 0.7413, 0.7835], ["Al", 0.215, 0.3801, 0.6899], ["N", 0.5646, 0.7621, 0.7235], ["Al", 0.4543, 0.3858, 0.2646], ["Al", 0.1893, 0.6328, 0.5255], ["N", 0.3128, 0.5092, 0.7309], ["Al", 0.4305, 0.0223, 0.6626], ["O", 0.4958, 0.3177, 0.607], ["O", 0.1624, 0.4314, 0.8027], ["N", 0.2074, 0.3686, 0.46], ["Al", 0.8229, 0.8939, 0.3441], ["N", 0.2687, 0.9599, 0.5198], ["Al", 0.6171, 0.5583, 0.5078], ["Al", 0.0176, 0.2816, 0.7814], ["N", 0.248, 0.8991, 0.6604], ["Al", 0.7011, 0.8786, 0.6779], ["N", 0.097, 0.5104, 0.4351], ["O", 0.545, 0.4165, 0.7026], ["N", 0.4624, 0.9595, 0.7231], ["O", 0.0879, 0.8148, 0.3159], ["N", 0.7634, 0.7307, 0.5034], ["N", 0.1739, 0.4849, 0.3245], ["O", 0.8317, 0.7579, 0.3247], ["Al", 0.8006, 0.3124, 0.758], ["Al", 0.757, 0.3936, 0.4892], ["Al", 0.6111, 0.1515, 0.4217], ["Al", 0.2937, 0.1471, 0.7529], ["O", 0.9093, 0.2844, 0.5119], ["Al", 0.7183, 0.1567, 0.6483], ["Al", 0.009, 0.6293, 0.7577], ["N", 0.3258, 0.6834, 0.4861], ["N", 0.4337, 0.245, 0.2362], ["O", 0.3831, 0.1672, 0.3364], ["N", 0.4397, 0.2281, 0.8724], ["O", 0.6517, 0.8365, 0.3449], ["O", 0.7096, 0.2335, 0.4726], ["Al", 0.6994, 0.5946, 0.3383], ["N", 0.7225, 0.6307, 0.7379], ["O", 0.4467, 0.5741, 0.6388], ["Al", 0.4722, 0.271, 0.4709], ["Al", 0.8752, 0.1898, 0.3722], ["Al", 0.0088, 0.0883, 0.7283], ["O", 0.3267, 0.4058, 0.2642], ["O", 0.7572, 0.1773, 0.7171], ["O", 0.1742, 0.0495, 0.2915], ["Al", 0.2862, 0.0003, 0.4461], ["O", 0.2104, 0.7047, 0.5868], ["O", 0.7155, 0.1712, 0.572], ["Al", 0.5023, 0.8489, 0.7595], ["O", 0.6401, 0.2852, 0.3784], ["Al", 0.7999, 0.742, 0.4341], ["Al", 0.959, 0.6066, 0.5685], ["Al", 0.3766, 0.0593, 0.8593], ["N", 0.042, 0.3205, 0.8975], ["O", 0.0503, 0.6462, 0.5101], ["Al", 0.8894, 0.2418, 0.8689], ["O", 0.7619, 0.1051, 0.8894], ["Al", 0.2723, 0.5515, 0.4419], ["N", 0.6144, 0.4019, 0.5007], ["N", 0.172, 0.0788, 0.4161], ["N", 0.0232, 0.2134, 0.5908], ["O", 0.3124, 0.705, 0.6781], ["Al", 0.8948, 0.776, 0.8315], ["Al", 0.574, 0.9419, 0.5865], ["Al", 0.6134, 0.0836, 0.7505], ["Al", 0.485, 0.4992, 0.4086], ["Al", 0.2063, 0.0683, 0.5339], ["Al", 0.8456, 0.8007, 0.7335], ["Al", 0.9507, 0.0664, 0.5513], ["O", 0.5774, 0.9964, 0.2894], ["N", 0.8958, 0.3074, 0.8077], ["Al", 0.0572, 0.065, 0.8436], ["N", 0.6479, 0.9766, 0.7924], ["N", 0.5586, 0.4519, 0.3179], ["N", 0.8708, 0.3203, 0.6401], ["Al", 0.1638, 0.8874, 0.8137], ["O", 0.1043, 0.5733, 0.7249], ["Al", 0.2025, 0.7898, 0.3506], ["N", 0.8203, 0.4493, 0.5537], ["Al", 0.5264, 0.2834, 0.6679], ["N", 0.4609, 0.1161, 0.4565], ["Al", 0.4844, 0.8008, 0.4978], ["Al", 0.7736, 0.5354, 0.7755], ["O", 0.9385, 0.7386, 0.5805], ["O", 0.5021, 0.548, 0.7943], ["Al", 0.1401, 0.2267, 0.4183], ["Al", 0.626, 0.689, 0.7715], ["Al", 0.3266, 0.3753, 0.5019], ["Al", 0.123, 0.8966, 0.6999], ["O", 0.002, 0.5799, 0.6321], ["Al", 0.2258, 0.5772, 0.7621], ["Al", 0.7593, 0.9767, 0.4385], ["Al", 0.5142, 0.4189, 0.7693], ["O", 0.9573, 0.8101, 0.685], ["O", 0.2969, 0.043, 0.7978], ["Al", 0.8585, 0.3244, 0.5707], ["O", 0.455, 0.3411, 0.4118], ["Al", 0.5744, 0.258, 0.8338], ["N", 0.4956, 0.8477, 0.8829], ["O", 0.1937, 0.2548, 0.3526], ["O", 0.3795, 0.1606, 0.692], ["N", 0.7122, 0.7326, 0.6467], ["N", 0.8982, 0.3507, 0.351], ["Al", 0.6733, 0.9907, 0.3335], ["Al", 0.5714, 0.7322, 0.3969], ["N", 0.0539, 0.2573, 0.7119], ["Al", 0.2204, 0.3746, 0.3103], ["N", 0.8518, 0.0603, 0.3222], ["Al", 0.8765, 0.8026, 0.6281], ["N", 0.807, 0.0205, 0.5074], ["O", 0.2524, 0.888, 0.4017], ["Al", 0.4172, 0.6436, 0.6915], ["H", 0.1119, 0.8998, 0.3011], ["H", 0.512, 0.2453, 0.2234], ["H", 0.8875, 0.0877, 0.2866], ["H", 0.8911, 0.3486, 0.3123], ["H", 0.2176, 0.8518, 0.8997], ["H", 0.4782, 0.8517, 0.9206], ["H", 0.0611, 0.2655, 0.9203], ["H", 0.5305, 0.7875, 0.8823]]}, "definitions": "The barrier for holes is the channel's valence edge less the insulator's, and that for electrons is the insulator's conduction edge less the channel's. By our own rule, the glass's valence edge passes over one filled level for every 20 anions, which in oxides usually puts it 0.2 to 0.7 eV under the highest, and with nitrogen can put it further. Its conduction edge passes over up to as many empty levels that are spread over fewer than ten atoms.", "run_times": ["r²SCAN and HSE06 on the channel in our DFT code, 2 runs (3 to 12 atoms): 17 to 235 s each on 16 vCPUs (AMD EPYC, Intel Xeon).", "melt, quench and vibrations of the glass with PET-MAD, 6 runs (132 atoms): 2,852 to 2,933 s each on 4 vCPUs (AMD EPYC).", "r²SCAN relaxation of the glass in our DFT code, 6 runs (132 atoms): 133 to 817 s each on 16 vCPUs (AMD EPYC, Intel Xeon).", "levels of the glass in our DFT code, once with HSE06 and twice with dielectric-dependent PBE0, 6 runs (132 atoms): 118 to 254 s each on 16 vCPUs (AMD EPYC, Intel Xeon).", "melt and quench of the film with PET-MAD, 16 runs (196 atoms): 1,277 to 6,641 s each on 4 vCPUs (AMD EPYC, Intel Xeon).", "relaxation of the sheet on the film with PET-MAD and D3, 16 runs (232 atoms): 444 to 1,303 s each on 4 vCPUs (AMD EPYC).", "r²SCAN+rVV10 relaxation of the stack in our DFT code, 16 runs (232 atoms): 84 to 193 s each on 16 vCPUs (AMD EPYC, Intel Xeon)."]}